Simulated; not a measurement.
{"series": "Scattering at one chosen face of each conductor, with an ordered layer of H, with one on each of the face's smallest repeats", "what_changes": "the conductor, and with it the face", "about": "These values are gathered from the members' own records, and the series may have further members that aren't given here. A pair of members is compared in the methods that have both. The methods disagree on it if two put it in opposite orders, each by more than any stated margin, and it's otherwise too close to tell if one is within that margin. Signs are counted likewise. A percentage is null where the mean size is within the margin. Agreement between methods doesn't show that they're right.", "quantities": [{"quantity": "drift_lost", "methods_and_checks": ["Plane-wave PAW DFT in the DFT code gave the probabilities with which the face reflects each Bloch state at the Fermi level of a half-infinite crystal into each other one. Boltzmann's equation then gave what that costs a current along the face, with the crystal's own band velocities and one mean free path for all states. Nothing is fitted. Structures were relaxed in r²SCAN (with rVV10 under a sheet), in cells about 1 nm wide, but for steps and ordered layers. A learned potential first relaxed any defects and roughness, and annealed or melted any cover that was laid at random, which may have ordered. All methods share those structures. Faces and their endings were chosen by their geometry, and not by their energies. drift_lost is 0 for a face that keeps every electron's velocity along it, and 1 for a diffuse one, and it passes 1 where electrons are turned back. One minus it is the specularity that gives a thick film the same resistivity under Fuchs' boundary condition on this crystal's own Fermi surface. That isn't the one that the free-electron formula would fit, nor the share that keeps its wavevector. The added resistivity times the thickness is for one such face on a film that is much thicker than the mean free path, and doesn't depend on that path. Both are means over the current's directions in the face, unless one is named. A point defect's cross-section is the rise in drift_lost over the flat bare face's, times the area for each defect. The atoms are frozen. Left out are roughness on scales beyond the cell, any conduction by surface states or by a covering layer itself, collisions while an electron lingers at the face, and a thin film's own quantised bands. This method missed its lab check. The main method differed from 14 measured rises in resistivity of thin single-crystal films, of 6 elemental metals, by a factor of 1.8 on average (all too low), with a guessed roughness or cover and the other face diffuse. In the one magnet it was over fourfold too low. It differed from 12 measured effects of covering or roughening a face by a factor of 2.0 on average, and on differences between one metal's covers did hardly better than predicting none. Nearly all of those measurements are from one laboratory. No compound has a firm check. Earlier calculations of scattering at faces missed too. For adsorbates in eight small cells, a cutoff of 570 eV, a thicker slab and a denser self-consistent mesh each moved drift_lost by at most 1.5%, four times the summed k-points by at most 3% (but one bare face's by 7%), and a deeper and finer relaxation by at most 6%. Cells 1.5 times as wide moved it by at most 3% for four rough faces and by +13% for an oxidised one, and raised four lone adsorbates' cross-sections by 0 to 23%. A smearing of 0.2 eV can itself change a face's reflections. Quantum wave packets, in tight-binding models fitted to DFT, were run on wide unrelaxed films 4 to 10 nm thick, with a lifetime of 15 fs. Their rise over the bulk's resistivity was the following multiple of this model's for the same finite film: 1.07 to 1.4 for rough Cu(111) and Cu(100), 1.4 to 1.6 for rough Rh(111), 1.6 to 2.4 for rough Mo(100), 0.8 to 0.9 for flat Cu(111), 1.2 to 1.3 for flat Rh(111), and 1.6 to 1.9 for flat Mo(100). On flat Cu(100) they gave a rise of 2 to 4%, where this model gives under 0.5%."], "members": [{"member": "Cu(111)", "note": "It has one in each 5.5 Å². The layer's amount and order were imposed, and its stability wasn't tested. The layer was given the face's own period, so it can change no wavevector along it, as one with a moiré or with disorder could. On Cu(111) at most one state arrives with each such wavevector, so every such layer has the bare face's value by construction.", "r²SCAN": 0.198, "PBEsol": 0.199, "LAK": 0.203}, {"member": "Al(111)", "note": "It has one in each 6.9 Å². The layer's amount and order were imposed, and its stability wasn't tested. The layer was given the face's own period, so it can change no wavevector along it, as one with a moiré or with disorder could.", "r²SCAN": 0.999, "PBEsol": 1.055, "LAK": 0.994}, {"member": "Co(0001)"}, {"member": "CoAl(110)"}, {"member": "CoSi2(111), ending in Si that lies 0.77 Å above the next layer, of Co", "note": "It has one in each 12.2 Å². The layer's amount and order were imposed, and its stability wasn't tested. The layer was given the face's own period, so it can change no wavevector along it, as one with a moiré or with disorder could.", "r²SCAN": 0.308, "PBEsol": 0.332, "LAK": 0.291}, {"member": "Ir(111)", "note": "It has one in each 6.4 Å². The layer's amount and order were imposed, and its stability wasn't tested. The layer was given the face's own period, so it can change no wavevector along it, as one with a moiré or with disorder could.", "r²SCAN": 0.452, "PBEsol": 0.474, "LAK": 0.431, "PBEsol+SOC": 0.472}, {"member": "IrAl(110)", "note": "It has one in each 12.7 Å². The layer's amount and order were imposed, and its stability wasn't tested. The layer was given the face's own period, so it can change no wavevector along it, as one with a moiré or with disorder could.", "r²SCAN": 0.27, "PBEsol": 0.257, "LAK": 0.295, "PBEsol+SOC": 0.187}, {"member": "Mo(110)", "note": "It has one in each 7.0 Å². The layer's amount and order were imposed, and its stability wasn't tested. The layer was given the face's own period, so it can change no wavevector along it, as one with a moiré or with disorder could.", "r²SCAN": 0.102, "PBEsol": 0.107, "LAK": 0.09}, {"member": "NiAl(110)", "note": "It has one in each 11.6 Å². The layer's amount and order were imposed, and its stability wasn't tested. The layer was given the face's own period, so it can change no wavevector along it, as one with a moiré or with disorder could.", "r²SCAN": 0.807, "PBEsol": 0.783, "LAK": 0.835}, {"member": "NiSi2(111), ending in Si that lies 0.78 Å above the next layer, of Ni", "note": "It has one in each 12.6 Å². The layer's amount and order were imposed, and its stability wasn't tested. The layer was given the face's own period, so it can change no wavevector along it, as one with a moiré or with disorder could.", "r²SCAN": 0.499, "PBEsol": 0.503, "LAK": 0.507}, {"member": "Rh(111)", "note": "It has one in each 6.2 Å². The layer's amount and order were imposed, and its stability wasn't tested. The layer was given the face's own period, so it can change no wavevector along it, as one with a moiré or with disorder could.", "r²SCAN": 0.571, "PBEsol": 0.586, "LAK": 0.569}, {"member": "RhAl(110)", "note": "It has one in each 12.6 Å². The layer's amount and order were imposed, and its stability wasn't tested. The layer was given the face's own period, so it can change no wavevector along it, as one with a moiré or with disorder could.", "r²SCAN": 0.103, "PBEsol": 0.108, "LAK": 0.095}, {"member": "Ru(0001)", "note": "It has one in each 6.3 Å². The layer's amount and order were imposed, and its stability wasn't tested. The layer was given the face's own period, so it can change no wavevector along it, as one with a moiré or with disorder could.", "r²SCAN": 0.018, "PBEsol": 0.018, "LAK": 0.018}, {"member": "RuAl(110)", "note": "It has one in each 12.6 Å². The layer's amount and order were imposed, and its stability wasn't tested. The layer was given the face's own period, so it can change no wavevector along it, as one with a moiré or with disorder could.", "r²SCAN": 0.438, "PBEsol": 0.44, "LAK": 0.426}, {"member": "W(110)", "note": "It has one in each 7.1 Å². The layer's amount and order were imposed, and its stability wasn't tested. The layer was given the face's own period, so it can change no wavevector along it, as one with a moiré or with disorder could.", "r²SCAN": 0.053, "PBEsol": 0.073, "LAK": 0.034, "PBEsol+SOC": 0.044}]}, {"quantity": "one face's added resistivity times the film's thickness, in µΩ cm nm", "methods_and_checks": ["Plane-wave PAW DFT in the DFT code gave the probabilities with which the face reflects each Bloch state at the Fermi level of a half-infinite crystal into each other one. Boltzmann's equation then gave what that costs a current along the face, with the crystal's own band velocities and one mean free path for all states. Nothing is fitted. Structures were relaxed in r²SCAN (with rVV10 under a sheet), in cells about 1 nm wide, but for steps and ordered layers. A learned potential first relaxed any defects and roughness, and annealed or melted any cover that was laid at random, which may have ordered. All methods share those structures. Faces and their endings were chosen by their geometry, and not by their energies. drift_lost is 0 for a face that keeps every electron's velocity along it, and 1 for a diffuse one, and it passes 1 where electrons are turned back. One minus it is the specularity that gives a thick film the same resistivity under Fuchs' boundary condition on this crystal's own Fermi surface. That isn't the one that the free-electron formula would fit, nor the share that keeps its wavevector. The added resistivity times the thickness is for one such face on a film that is much thicker than the mean free path, and doesn't depend on that path. Both are means over the current's directions in the face, unless one is named. A point defect's cross-section is the rise in drift_lost over the flat bare face's, times the area for each defect. The atoms are frozen. Left out are roughness on scales beyond the cell, any conduction by surface states or by a covering layer itself, collisions while an electron lingers at the face, and a thin film's own quantised bands. This method missed its lab check. The main method differed from 14 measured rises in resistivity of thin single-crystal films, of 6 elemental metals, by a factor of 1.8 on average (all too low), with a guessed roughness or cover and the other face diffuse. In the one magnet it was over fourfold too low. It differed from 12 measured effects of covering or roughening a face by a factor of 2.0 on average, and on differences between one metal's covers did hardly better than predicting none. Nearly all of those measurements are from one laboratory. No compound has a firm check. Earlier calculations of scattering at faces missed too. For adsorbates in eight small cells, a cutoff of 570 eV, a thicker slab and a denser self-consistent mesh each moved drift_lost by at most 1.5%, four times the summed k-points by at most 3% (but one bare face's by 7%), and a deeper and finer relaxation by at most 6%. Cells 1.5 times as wide moved it by at most 3% for four rough faces and by +13% for an oxidised one, and raised four lone adsorbates' cross-sections by 0 to 23%. A smearing of 0.2 eV can itself change a face's reflections. Quantum wave packets, in tight-binding models fitted to DFT, were run on wide unrelaxed films 4 to 10 nm thick, with a lifetime of 15 fs. Their rise over the bulk's resistivity was the following multiple of this model's for the same finite film: 1.07 to 1.4 for rough Cu(111) and Cu(100), 1.4 to 1.6 for rough Rh(111), 1.6 to 2.4 for rough Mo(100), 0.8 to 0.9 for flat Cu(111), 1.2 to 1.3 for flat Rh(111), and 1.6 to 1.9 for flat Mo(100). On flat Cu(100) they gave a rise of 2 to 4%, where this model gives under 0.5%."], "members": [{"member": "Cu(111)", "note": "It has one in each 5.5 Å². The layer's amount and order were imposed, and its stability wasn't tested. The layer was given the face's own period, so it can change no wavevector along it, as one with a moiré or with disorder could. On Cu(111) at most one state arrives with each such wavevector, so every such layer has the bare face's value by construction.", "r²SCAN": 2.31, "PBEsol": 2.3, "LAK": 2.38}, {"member": "Al(111)", "note": "It has one in each 6.9 Å². The layer's amount and order were imposed, and its stability wasn't tested. The layer was given the face's own period, so it can change no wavevector along it, as one with a moiré or with disorder could.", "r²SCAN": 9.46, "PBEsol": 9.42, "LAK": 9.61}, {"member": "Co(0001)"}, {"member": "CoAl(110)"}, {"member": "CoSi2(111), ending in Si that lies 0.77 Å above the next layer, of Co", "note": "It has one in each 12.2 Å². The layer's amount and order were imposed, and its stability wasn't tested. The layer was given the face's own period, so it can change no wavevector along it, as one with a moiré or with disorder could.", "r²SCAN": 5.82, "PBEsol": 6.18, "LAK": 5.54}, {"member": "Ir(111)", "note": "It has one in each 6.4 Å². The layer's amount and order were imposed, and its stability wasn't tested. The layer was given the face's own period, so it can change no wavevector along it, as one with a moiré or with disorder could.", "r²SCAN": 2.65, "PBEsol": 2.78, "LAK": 2.55, "PBEsol+SOC": 2.94}, {"member": "IrAl(110)", "note": "It has one in each 12.7 Å². The layer's amount and order were imposed, and its stability wasn't tested. The layer was given the face's own period, so it can change no wavevector along it, as one with a moiré or with disorder could.", "r²SCAN": 11.73, "PBEsol": 10.5, "LAK": 14.42, "PBEsol+SOC": 8.12}, {"member": "Mo(110)", "note": "It has one in each 7.0 Å². The layer's amount and order were imposed, and its stability wasn't tested. The layer was given the face's own period, so it can change no wavevector along it, as one with a moiré or with disorder could.", "r²SCAN": 1.07, "PBEsol": 1.1, "LAK": 0.98}, {"member": "NiAl(110)", "note": "It has one in each 11.6 Å². The layer's amount and order were imposed, and its stability wasn't tested. The layer was given the face's own period, so it can change no wavevector along it, as one with a moiré or with disorder could.", "r²SCAN": 11.17, "PBEsol": 10.79, "LAK": 11.61}, {"member": "NiSi2(111), ending in Si that lies 0.78 Å above the next layer, of Ni", "note": "It has one in each 12.6 Å². The layer's amount and order were imposed, and its stability wasn't tested. The layer was given the face's own period, so it can change no wavevector along it, as one with a moiré or with disorder could.", "r²SCAN": 15.14, "PBEsol": 14.26, "LAK": 15.87}, {"member": "Rh(111)", "note": "It has one in each 6.2 Å². The layer's amount and order were imposed, and its stability wasn't tested. The layer was given the face's own period, so it can change no wavevector along it, as one with a moiré or with disorder could.", "r²SCAN": 2.96, "PBEsol": 3.06, "LAK": 2.95}, {"member": "RhAl(110)", "note": "It has one in each 12.6 Å². The layer's amount and order were imposed, and its stability wasn't tested. The layer was given the face's own period, so it can change no wavevector along it, as one with a moiré or with disorder could.", "r²SCAN": 2.9, "PBEsol": 2.98, "LAK": 2.79}, {"member": "Ru(0001)", "note": "It has one in each 6.3 Å². The layer's amount and order were imposed, and its stability wasn't tested. The layer was given the face's own period, so it can change no wavevector along it, as one with a moiré or with disorder could.", "r²SCAN": 0.13, "PBEsol": 0.13, "LAK": 0.13}, {"member": "RuAl(110)", "note": "It has one in each 12.6 Å². The layer's amount and order were imposed, and its stability wasn't tested. The layer was given the face's own period, so it can change no wavevector along it, as one with a moiré or with disorder could.", "r²SCAN": 4.78, "PBEsol": 4.79, "LAK": 4.66}, {"member": "W(110)", "note": "It has one in each 7.1 Å². The layer's amount and order were imposed, and its stability wasn't tested. The layer was given the face's own period, so it can change no wavevector along it, as one with a moiré or with disorder could.", "r²SCAN": 0.77, "PBEsol": 0.98, "LAK": 0.56, "PBEsol+SOC": 0.7}]}]}